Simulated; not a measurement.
{"formula": "ZrSiAs2", "space_group": "Pm", "property": "Bader charges", "method": {"name": "r²SCAN, with Bader's analysis of the density", "program": "our DFT code", "known_error": "In our tests on over 100 crystals, our DFT code's and VASP's mean charges of an element differed by 0.01 e in the median, and by about 0.3 e at most, in perchlorates, where our DFT code's match a calculation with all the electrons."}, "notes": ["Sites are numbered by element in the order of the structure's list, and are given only where an element's atoms differ by 0.05 e or more.", "A Bader charge is not an oxidation state: in a salt it's usually smaller, and in an alloy it also counts how the atoms share the space.", "Our own script averages the atoms' charges, and gives any maximum of the density on a bond between two like atoms of a non-metal or metalloid to those atoms.", "Electrons between the atoms, as in an electride, count as an atom's unless the density has a maximum there."], "caution": "The crystal's structure or ground state is in some doubt; see the notes after the results.", "structure": {"cell": {"a": 3.861, "b": 3.753, "c": 5.508, "beta": 110.63}, "sites": [["Zr", "1a", 0, 0, 0], ["Si", "1b", 0.0732, 0.5, 0.3948], ["As", "1a", 0.6844, 0, 0.4189], ["As", "1b", 0.4201, 0.5, 0.84]], "relaxed_in": "r²SCAN", "starting_structure": "a calculated one from the Alexandria database"}, "values": {"mean_charges_e": {"Zr": 1.69, "Si": 0.48, "As": -1.08}, "charges_of_unlike_sites_e": {"As1": -0.94, "As2": -1.23}, "mean_basin_volumes_Å3": {"Zr": 13.9, "Si": 14.4, "As": 23.2}}, "ground_state": {"method": "r²SCAN", "program": "our DFT code", "energy_above_hull_meV_per_atom": 14, "magnetic_order": "none"}, "notes_on_the_results": {"notes": ["The remaining notes are on the crystal's structure and ground state.", "The ground state's bands, in r²SCAN, touch or overlap only slightly, and that functional can close a real gap."]}, "run_times": {"this_property": ["Our DFT code, r²SCAN single point with Bader charges (4 atoms, 2,808 k-points): 21 s on 16 vCPUs (AMD EPYC)."]}}